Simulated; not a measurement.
{"formula": "In3SnBi", "space_group": "C2/m", "property": "Bader charges", "method": {"name": "r²SCAN+rVV10, with Bader's analysis of the density", "program": "our DFT code", "known_error": "In our tests on over 100 crystals, our DFT code's and VASP's mean charges of an element differed by 0.01 e in the median, and by about 0.3 e at most, in perchlorates, where our DFT code's match a calculation with all the electrons."}, "notes": ["Sites are numbered by element in the order of the structure's list, and are given only where an element's atoms differ by 0.05 e or more.", "A Bader charge is not an oxidation state: in a salt it's usually smaller, and in an alloy it also counts how the atoms share the space.", "Our own script averages the atoms' charges, and gives any maximum of the density on a bond between two like atoms of a non-metal or metalloid to those atoms.", "Electrons between the atoms, as in an electride, count as an atom's unless the density has a maximum there.", "The values leave out spin–orbit coupling."], "caution": "The crystal's structure or ground state is in some doubt; see the notes after the results.", "values": {"mean_charges_e": {"In": 0.09, "Sn": -0.04, "Bi": -0.24}, "charges_of_unlike_sites_e": {"In1": 0.1, "In2": 0.06, "In3": 0.12}, "mean_basin_volumes_Å3": {"In": 26.5, "Sn": 28.3, "Bi": 32.9}}, "structure": {"cell": {"a": 12.687, "b": 4.212, "c": 10.714, "beta": 100.78}, "sites": [["In", "4i", 0.1275, 0, 0.0074], ["In", "4i", 0.2705, 0, 0.7973], ["In", "4i", 0.3198, 0, 0.3987], ["Sn", "4i", 0.0788, 0, 0.41], ["Bi", "4i", 0.4816, 0, 0.2054]], "relaxed_in": "r²SCAN+rVV10", "starting_structure": "a calculated one from the Alexandria database"}, "ground_state": {"method": "r²SCAN+rVV10", "program": "our DFT code", "energy_above_hull_meV_per_atom": 55, "magnetic_order": "none"}, "repeats": [{"of": "Bader's analysis", "report": ["The program critic2 divided VASP's r²SCAN+rVV10 density of our DFT code's structure among the atoms by Bader's method.", "Bader charges, in e, as each element's mean: In +0.09, Sn −0.03 and Bi −0.24."]}], "notes_on_the_results": {"notes": ["The remaining notes are on the crystal's structure and ground state.", "The crystal's relaxation moved far from the starting structure."]}, "run_times": {"this_property": ["Our DFT code, r²SCAN+rVV10 single point with Bader charges (10 atoms, 400 k-points): 16 s on 16 vCPUs (AMD EPYC)."]}}